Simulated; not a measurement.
{"formula": "NbNiRh", "space_group": "Amm2", "property": "plasma frequency and Fermi velocity", "method": {"name": "r²SCAN", "program": "The DFT code and BoltzTraP2 26.3.1", "known_error": "In our tests on 28 metals, its plasma frequencies missed the measured ones by 13% in the median and were mostly too high, most of all in the magnets Fe and FeSn, at 1.7 and 2.6 times the measured."}, "notes": ["BoltzTraP2 interpolated the bands from 2717 irreducible k-points. The sums over the Fermi surface are at 300 K, without spin–orbit coupling. The plasma frequency is Drude's, unscreened. All electrons are taken to have one mean free path λ, which isn't calculated. Correlations that make electrons heavier are left out."], "structure": {"cell": {"a": 4.246, "b": 2.994, "c": 13.26}, "sites": [["Nb", "2a", 0, 0, 0], ["Nb", "2b", 0.5, 0, 0.2147], ["Ni", "2a", 0, 0, 0.3415], ["Ni", "2b", 0.5, 0, 0.5485], ["Rh", "2a", 0, 0, 0.6698], ["Rh", "2b", 0.5, 0, 0.8788]], "relaxed_in": "r²SCAN", "starting_structure": "a calculated one from the Alexandria database"}, "values": {"plasma_frequency_eV": 2.45, "rms_fermi_velocity_1e5_m_per_s": 2.56, "resistivity_times_mean_free_path_1e-16_ohm_m2": 23.6, "lowest_plasma_frequency_eV": 1.85, "highest_plasma_frequency_eV": 2.95, "resistivity_times_mean_free_path_along_best_axis_1e-16_ohm_m2": 17.2, "resistivity_times_mean_free_path_along_worst_axis_1e-16_ohm_m2": 34.2}, "ground_state": {"method": "r²SCAN", "program": "dft", "energy_above_hull_meV_per_atom": 51, "magnetic_order": "none"}, "notes_on_the_results": {"notes": ["The plasma frequency is 2.95 eV along b, 2.43 along a and 1.85 along c, with a root mean square of 2.45. On their own k-mesh, these sums have 0.49 states per eV and atom at the Fermi level.", "The resistivity times λ is 17.2 × 10⁻¹⁶ Ω m² along b, 25.3 along a and 34.2 along c, with a harmonic mean of 23.6."]}, "run_times": {"this_property": ["r²SCAN single point with band energies, 4 runs (6 atoms, 560 k-points): from 35 s to 82 s (both of those: bands at 320 k-points) on 4 vCPUs (Intel Xeon), summing to 3.9 min.", "r²SCAN single point with band energies, 4 runs (6 atoms, 560 k-points): from 7 s (bands at 399 k-points) to 41 s (bands at 1,358 k-points) on 16 vCPUs, summing to 1.9 min.", "BoltzTraP2, band interpolation and Boltzmann transport, 4 runs (6 atoms, 7 bands): from 6 s (170 irreducible k-points) to 61 s (2,717 irreducible k-points) on 4 vCPUs (AMD EPYC), summing to 82 s.", "Together these used 51 vCPU-minutes."]}}